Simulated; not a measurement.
{"film": "amorphous In–Ga–Zn oxide (In:Ga:Zn = 10:1:1)", "defect": "one added H", "series": "Added H atoms in amorphous In–Ga–Zn oxide (In:Ga:Zn = 10:1:1), from site to site", "method": "Plane-wave PAW DFT in our DFT code, at the one k-point (¼, ¼, ¼) and at the film's own fixed lattice. r²SCAN found the structures, with the middle of a smooth cutoff at 330 eV in the searches and then at 540 eV. HSE06, DD-PBE0 and HISS are single points at those structures, at 510 eV. DD-PBE0 has 1/ε∞ = 0.25 of exact exchange, by the film's calculated ε∞, and HISS is a double range-separated hybrid. An even number of electrons was relaxed without spin, and then tested for a lower magnetic state in r²SCAN, but in the hybrids only at saddles with a narrow gap. \"HSE06, relaxed\" is no single point, but has each structure converged again in HSE06. At each charge DFT relaxed starting structures about the site, and for a full shell that stayed there a learned potential proposed more. The lowest form at the site was taken, which needn't be the lowest in the cell. Where hops were searched, it then settled, step by step, into any lower minimum that it reaches with its electrons kept, either over less than 0.2 eV or, if that minimum is no hop away, by a way no higher than its lowest hop. Values are for the settled form unless they say otherwise. H was searched throughout one sphere, of radius 3.5 Å about an O, so its forms lie at different places. At +1 it's a hydroxyl. At −1 it was searched as H⁻ on metal, and separately as a hydroxyl beside two electrons that metals trap within 4.2 Å of the H, and a level takes the lower of those in each method unless it says otherwise. That second search mostly began by drawing two metals together as the O between them made way. It had no learned potential, hops or settling, so how fast its form arises is unknown, and charge 0 wasn't started from it. A hop moves an O or H by over 1.5 Å to another site, or changes what an H is bonded to. It keeps any trapped electrons at every minimum and saddle on its way, and in r²SCAN has a barrier back of at least 0.15 eV. Its barrier is r²SCAN's highest saddle over the start, with no zero-point energy or correction for images. Where it has several, those within 0.1 eV of that one were tested too, and some lower ones, as where its prefactor is large. Its rate adds the waiting time over any of them that lengthens the wait by a quarter or more in some method. An untested one may still be the slowest. A rate is along that one way, and counts no time in any minimum but the start. A hop's end may fall further. A single hop may be undone, so these aren't the activation energies of diffusion. Climbing-image nudged elastic bands (NEBs) ran towards the likeliest neighbouring minima. A saddle was sought at each hump, and any that converged was relaxed down both sides, until saddles, or NEBs with no hump, joined the two ends, or a few rounds had run. The lowest hops found are given, with each sort of end in turn. Rates are from harmonic transition-state theory with quantum modes and no thermal expansion, times Skodje and Truhlar's tunnelling factor for a parabolic barrier. A prefactor is one saddle's rate divided by exp(−barrier/kT), so it includes the zero-point energy, which the barrier leaves out. Every method's rate has r²SCAN's prefactor, in which any other mode within 15 cm⁻¹ of zero counts as 15. The modes are the whole cell's, at the lower cutoff. Structures and charges are r²SCAN's. In, Ga and Zn count as bonded to O within 2.65, 2.35 and 2.5 Å, and to H within 2.45, 2.2 and 2.25. A bond to O is broken or made if it passes that by 0.15 Å on both sides. Coordinates are in Å from the O, the vacant site, the H or the middle of two H.", "film's_making": "The film is modelled by 7 cubic, periodic and stoichiometric cells of 177 atoms, with no surface and no hydrogen of their own. A learned potential cooled each from a melt, at 30 K/ps from 1,900 to 700 K, at no pressure. Most compositions were cooled more slowly, but those like this one then tend to crystallise. 1 more of this film's cells was dropped for beginning to crystallise. r²SCAN relaxed the cells to zero pressure, though a cube keeps a shear stress of about 1 GPa, and aged them: it put a vacancy (neutral, and +2) or a proton at each O, or a hydride beside each metal atom, relaxed, undid that and relaxed again, and kept any form that was over 0.04 eV lower with no O–O or metal–metal bond. A wider search can still find lower ones. A sputtered or ALD film isn't made so, and its structure may differ.", "known_errors": "At 34 sites r²SCAN's search was repeated with twice the effort and another seed. Of their 50 lowest barriers, 37 stayed within 0.05 eV. The rest moved by a median of 24%, and three several-fold, mostly as the defect began in another form. At the full cutoff and with opposite finite differences, 12 hops' r²SCAN prefactors moved by 0.08 of a decade (root mean square; 20%), but the harmonic approximation itself wasn't tested. Converged again in cells eight times as large, in r²SCAN at the lower cutoff, 61 barriers moved by 0.10 eV (root mean square; 12% of their mean), and most where the defect rearranges the film widely. Nine more had saddles whose filled level lay over r²SCAN's conduction edge or within 0.3 eV of it, and at least four of those ionised. Even with their electrons kept at the defect, the nine fell by 25% on average (17% in HSE06 at those structures), and two by over 75%. At the same structures, 31 r²SCAN barriers differed in VASP by 0.05 eV (root mean square; 6%). Against the RPA at the same structures, 36 barriers of defects with H were on average 12% lower in r²SCAN, and 7 to 8% in HSE06 and DD-PBE0, while HISS's scattered by 12%. For 24 of bare vacancies, the root mean square difference was 5% in HSE06 and DD-PBE0, 10% in r²SCAN and 14% in HISS. ", "lab_check": "We found no measurement of single hops in a film, or of H⁻'s, so only H⁺'s long-range diffusion was tested. For H⁺ in crystalline In₂O₃, HSE06's diffusivity at 450 °C was 6 times the measured one, within our bar of 30 times, but its activation energy was 44% (0.21 eV) too high, which misses our bar of 25%. In amorphous InGaZnO₄, HSE06's diffusivity (a geometric mean of eight cells) was off from four measured ones by a factor of 12 (from the logarithms' root mean square), within the bar of 30, being about 12 times too low at 100 °C and 19 times too high at 400. Its activation energy was 54% (0.44 eV) over the slope through those four, which misses the bar of 25%, and the other methods' were 46 to 68% over. The search was widened after the first comparison, in which HSE06 had a factor of 14 and 61%. The four are from one study, by way of a later paper's figure, of films rich in H whose ratio we took to be 1:1:1, and don't lie on one line: deuterium's slope up to 200 °C is 0.89 eV, and H's from 300 °C is 1.29. In crystalline ZnO, where we set no bar as measured slopes disagree, HSE06's diffusivity at 300 °C was about 85 times two measured ones, which traps may lower. Models of films' anneals and transistors' drift that were built on like calculations have missed their tests against measurements.", "cell": {"atoms": "In60 Ga6 Zn6 O105", "side_Å": 13.31, "film's_density_g/cm³": 6.57}, "site": "cell 6, site 125, an O that was chosen at random, apart from its cell's others", "charges": [{"charge": "+1", "start": {"hydrogen_is": "a hydroxyl", "hydrogen": [{"nearest_O_Å": 0.996, "next_O_Å": 1.77, "between_those_O_Å": 2.75, "nearest_O's_metals": "Ga at 1.86 Å (5 O), In at 2.24 Å (6 O)", "Bader_charge_e": 0.62}]}, "search": "35 relaxations at neighbouring places, 40 NEBs and 48 saddles", "hops": [{"hop": "the proton moves to another O", "saddles_on_the_way": 2, "H_moves_Å": [1.37], "film's_change": {"furthest_move": "Ga by 1.23 Å", "move_over_0.5_Å": "1 Ga and 5 O", "bonds_broken": "3 In–O and 1 Ga–O", "bonds_made": "1 In–O and 1 Ga–O"}, "saddle": {"its_unstable_mode_moves_most": "H", "hydrogen": [{"nearest_O_Å": 1.006, "next_O_Å": 1.65, "between_those_O_Å": 2.55, "nearest_O's_metals": "Zn at 2.03 Å (4 O), In at 2.11 Å (5 O), In at 2.27 Å (6 O)", "Bader_charge_e": 0.61}], "atoms_within_3.5_Å_of_the_moving_H_xyz": "H 0.00 0.00 0.00; O 0.27 -0.84 -0.49; O 0.46 1.49 0.53; In 2.27 -0.23 -0.18; Ga -0.54 1.17 2.07; In -0.68 -0.07 -2.41; O 0.96 -0.17 2.43; Zn -1.05 -2.38 -0.36; O -1.67 1.61 -1.46; O -2.36 0.63 1.33; O -2.17 -1.27 -1.50; In -0.54 3.06 -0.36; O 0.99 1.13 -2.83; In -3.35 0.34 -0.58", "imaginary_wavenumber_cm⁻¹": 50}, "end": {"hydrogen_is": "a hydroxyl", "hydrogen": [{"nearest_O_Å": 0.99, "next_O_Å": 1.83, "between_those_O_Å": 2.8, "nearest_O's_metals": "Zn at 2.07 Å (4 O), In at 2.14 Å (6 O), In at 2.29 Å (6 O)", "Bader_charge_e": 0.6}]}, "end_over_the_start_eV": {"r²SCAN": 0.32, "HSE06": 0.47, "DD-PBE0": 0.47, "HISS": 0.68, "HSE06, relaxed": 0.46}, "barrier_eV": {"HSE06": 0.72, "DD-PBE0": 0.72, "HISS": 1.0, "HSE06, relaxed": 0.7}, "barrier's_range_across_methods": {"eV": 0.46, "percent_of_their_mean": 63}, "zero-point_change_eV": -0.11, "other_saddles_that_slow_it": [{"over_r²SCAN's_highest_eV": {"r²SCAN": -0.17, "HSE06": -0.18, "DD-PBE0": -0.18, "HISS": -0.22}, "imaginary_wavenumber_cm⁻¹": 96, "zero-point_change_eV": -0.08, "prefactor_THz": {"100 °C": 620.0, "250 °C": 480.0, "400 °C": 430.0}}], "rates": {"100 °C": {"prefactor_THz": 4400.0, "log10_of_the_rate_per_second": {"r²SCAN": 8.4, "HSE06": 6.0, "DD-PBE0": 6.0, "HISS": 2.2, "HSE06, relaxed": 6.2}, "range_in_decades": 6.2, "H's_rate_over_D's": 1.1}, "250 °C": {"prefactor_THz": 2900.0, "log10_of_the_rate_per_second": {"r²SCAN": 10.2, "HSE06": 8.5, "DD-PBE0": 8.5, "HISS": 5.8, "HSE06, relaxed": 8.7}, "range_in_decades": 4.4, "H's_rate_over_D's": 1.1}, "400 °C": {"prefactor_THz": 2400.0, "log10_of_the_rate_per_second": {"r²SCAN": 11.3, "HSE06": 9.9, "DD-PBE0": 9.9, "HISS": 7.9, "HSE06, relaxed": 10.1}, "range_in_decades": 3.4, "H's_rate_over_D's": 1.1}}, "notes": ["Its prefactor is unusually large, as the modes are much softer at the saddle. The harmonic rate may be too high.", "Its rates, and H's over D's (in r²SCAN), count the other saddle given too, while the barrier and the prefactor beside them are those of r²SCAN's highest alone. A height over it is from single points at both saddles, as the search left them, with spin tested only at a narrow gap. Relaxed HSE06 takes HSE06's."]}, {"hop": "the proton moves to another O", "saddles_on_the_way": 3, "at_the_highest": "a rearrangement on the way", "H_moves_Å": [2.78], "film's_change": {"furthest_move": "Ga by 1.88 Å", "move_over_0.5_Å": "1 Ga and 3 O", "bonds_broken": "3 In–O and 2 Ga–O", "bonds_made": "2 Ga–O"}, "saddle": {"its_unstable_mode_moves_most": "H", "hydrogen": [{"nearest_O_Å": 0.979, "next_O_Å": 1.88, "between_those_O_Å": 2.64, "nearest_O's_metals": "Ga at 1.89 Å (4 O), In at 2.17 Å (6 O)", "Bader_charge_e": 0.59}], "atoms_within_3.5_Å_of_the_moving_H_xyz": "H 0.00 0.00 0.00; O -0.23 -0.69 -0.65; O -0.30 0.17 1.84; Ga -1.14 -1.84 0.56; O -0.19 2.35 -0.39; In -1.41 0.61 -1.92; In 0.87 1.92 1.58; O 2.40 0.63 0.99; In 1.69 -1.19 1.75; O 0.49 -2.80 0.86; O -2.75 1.06 -0.38; O 2.84 -1.66 -0.30; O 0.16 1.36 -3.01; In 3.19 0.37 -0.98", "imaginary_wavenumber_cm⁻¹": 93}, "end": {"hydrogen_is": "a hydroxyl", "hydrogen": [{"nearest_O_Å": 0.993, "next_O_Å": 1.64, "between_those_O_Å": 2.61, "nearest_O's_metals": "In at 2.05 Å (5 O), In at 2.11 Å (6 O)", "Bader_charge_e": 0.61}]}, "end_over_the_start_eV": {"r²SCAN": 0.12, "HSE06": 0.12, "DD-PBE0": 0.12, "HISS": 0.17, "HSE06, relaxed": 0.12}, "barrier_eV": {"r²SCAN": 0.55, "HSE06": 0.63, "DD-PBE0": 0.63, "HISS": 0.77, "HSE06, relaxed": 0.63}, "barrier's_range_across_methods": {"eV": 0.21, "percent_of_their_mean": 33}, "zero-point_change_eV": -0.05, "other_saddles_that_slow_it": [{"over_r²SCAN's_highest_eV": {"r²SCAN": -0.03, "HSE06": -0.06, "DD-PBE0": -0.06, "HISS": -0.16}, "imaginary_wavenumber_cm⁻¹": 517, "zero-point_change_eV": -0.04, "prefactor_THz": {"100 °C": 40.0, "250 °C": 36.0, "400 °C": 36.0}}, {"over_r²SCAN's_highest_eV": {"r²SCAN": -0.03, "HSE06": -0.01, "DD-PBE0": 0.0, "HISS": 0.0}, "imaginary_wavenumber_cm⁻¹": 79, "zero-point_change_eV": -0.04, "prefactor_THz": {"100 °C": 49.0, "250 °C": 46.0, "400 °C": 46.0}}], "rates": {"100 °C": {"prefactor_THz": 62.0, "log10_of_the_rate_per_second": {"r²SCAN": 6.0, "HSE06": 4.9, "DD-PBE0": 4.9, "HISS": 3.1, "HSE06, relaxed": 4.9}, "range_in_decades": 2.9, "H's_rate_over_D's": 1.1}, "250 °C": {"prefactor_THz": 56.0, "log10_of_the_rate_per_second": {"r²SCAN": 8.0, "HSE06": 7.2, "DD-PBE0": 7.3, "HISS": 6.0, "HSE06, relaxed": 7.3}, "range_in_decades": 2.0, "H's_rate_over_D's": 1.1}, "400 °C": {"prefactor_THz": 55.0, "log10_of_the_rate_per_second": {"r²SCAN": 9.2, "HSE06": 8.6, "DD-PBE0": 8.6, "HISS": 7.6, "HSE06, relaxed": 8.6}, "range_in_decades": 1.5, "H's_rate_over_D's": 1.1}}, "notes": ["Its rates, and H's over D's (in r²SCAN), count the other saddles given too, while the barrier and the prefactor beside them are those of r²SCAN's highest alone. A height over it is from single points at both saddles, as the search left them, with spin tested only at a narrow gap. Relaxed HSE06 takes HSE06's."]}, {"hop": "the proton moves to another O", "saddles_on_the_way": 3, "at_the_highest": "a rearrangement on the way", "H_moves_Å": [2.75], "film's_change": {"furthest_move": "O by 1.85 Å", "move_over_0.5_Å": "6 O and 1 Ga", "bonds_broken": "3 In–O and 2 Ga–O", "bonds_made": "2 In–O and 2 Ga–O"}, "saddle": {"its_unstable_mode_moves_most": "H", "hydrogen": [{"nearest_O_Å": 0.986, "next_O_Å": 1.95, "between_those_O_Å": 2.93, "nearest_O's_metals": "In at 2.24 Å (6 O), In at 2.48 Å (6 O)", "Bader_charge_e": 0.57}], "atoms_within_3.5_Å_of_the_moving_H_xyz": "H 0.00 0.00 0.00; O 0.00 0.20 0.96; O 0.11 -0.38 -1.91; In -1.56 1.70 0.36; In 1.37 -1.86 0.82; O -2.43 -0.05 -0.54; In -1.39 -1.82 -1.37; O -0.23 2.55 -0.97; O -0.30 -2.91 0.25; Ga -1.30 -0.53 2.81; In 0.19 1.55 -2.78; O 2.35 -1.87 -1.06; O 2.67 -0.66 1.89; In 2.88 1.38 1.14; O 0.23 -1.68 2.96", "imaginary_wavenumber_cm⁻¹": 138}, "end": {"hydrogen_is": "a hydroxyl", "hydrogen": [{"nearest_O_Å": 1.028, "next_O_Å": 1.56, "between_those_O_Å": 2.57, "nearest_O's_metals": "In at 2.17 Å (6 O), In at 2.18 Å (6 O), In at 2.33 Å (6 O)", "Bader_charge_e": 0.62}]}, "end_over_the_start_eV": {"r²SCAN": 0.29, "HSE06": 0.56, "DD-PBE0": 0.56, "HISS": 0.97, "HSE06, relaxed": 0.55}, "barrier_eV": {"r²SCAN": 0.65, "HSE06": 0.9, "DD-PBE0": 0.89, "HISS": 1.2, "HSE06, relaxed": 0.88}, "barrier's_range_across_methods": {"eV": 0.55, "percent_of_their_mean": 61}, "zero-point_change_eV": -0.11, "rates": {"100 °C": {"prefactor_THz": 1500.0, "log10_of_the_rate_per_second": {"r²SCAN": 6.4, "HSE06": 3.1, "DD-PBE0": 3.1, "HISS": -1.1, "HSE06, relaxed": 3.3}, "range_in_decades": 7.4, "H's_rate_over_D's": 1.0}, "250 °C": {"prefactor_THz": 1100.0, "log10_of_the_rate_per_second": {"r²SCAN": 8.7, "HSE06": 6.4, "DD-PBE0": 6.4, "HISS": 3.4, "HSE06, relaxed": 6.5}, "range_in_decades": 5.3, "H's_rate_over_D's": 1.0}, "400 °C": {"prefactor_THz": 910.0, "log10_of_the_rate_per_second": {"r²SCAN": 10.1, "HSE06": 8.2, "DD-PBE0": 8.3, "HISS": 5.9, "HSE06, relaxed": 8.4}, "range_in_decades": 4.1, "H's_rate_over_D's": 1.0}}}]}, {"charge": "−1", "start": {"hydrogen_is": "H on metal", "hydrogen": [{"nearest_O_Å": 2.501, "its_metals": "Zn at 1.78 Å (5 O), In at 1.92 Å (6 O)", "Bader_charge_e": -0.45}]}, "search": "42 relaxations at neighbouring places, 20 NEBs and 22 saddles", "ionising": "It can give electrons to the conduction band, as it becomes a hydroxyl. In r²SCAN the lowest such way found has its top 0.63 eV over the start. That is only an upper bound, and has no rate, since the band lies well over its true edge at this k-point.", "hops": [{"hop": "H moves among the metals", "saddles_on_the_way": 2, "H_moves_Å": [4.95], "film's_change": {"furthest_move": "O by 1.37 Å", "move_over_0.5_Å": "3 O", "bonds_broken": "2 In–O", "bonds_made": "4 In–O"}, "saddle": {"its_unstable_mode_moves_most": "H", "hydrogen": [{"nearest_O_Å": 2.283, "its_metals": "Zn at 1.85 Å (4 O), In at 2.17 Å (5 O), In at 2.36 Å (5 O)", "Bader_charge_e": -0.45}], "atoms_within_3.5_Å_of_the_moving_H_xyz": "H 0.00 0.00 0.00; Zn -0.27 -1.83 0.00; In 0.82 1.66 1.14; O 0.63 -0.23 2.18; In -1.96 0.80 -1.04; O 0.90 -1.61 -1.63; O -1.05 2.30 0.13; O -2.25 -1.13 -0.28; O -0.36 0.71 -2.48; In 2.00 0.43 -1.66; O 1.85 2.24 -0.56; O 2.86 -0.82 0.00; O 1.21 -2.89 1.04; In 2.38 -1.31 1.98", "imaginary_wavenumber_cm⁻¹": 84}, "end": {"hydrogen_is": "H on metal", "hydrogen": [{"nearest_O_Å": 2.485, "its_metals": "In at 1.76 Å (5 O), In at 1.85 Å (5 O)", "Bader_charge_e": -0.42}]}, "end_over_the_start_eV": {"r²SCAN": -1.04, "HSE06": -1.18, "DD-PBE0": -1.18, "HISS": -1.39}, "barrier's_range_across_methods": {"eV": 0.34, "percent_of_their_mean": 62}, "zero-point_change_eV": 0.03, "rates": {"100 °C": {"prefactor_THz": 0.066, "log10_of_the_rate_per_second": {"HSE06": 3.6, "DD-PBE0": 3.6, "HISS": 5.5}, "range_in_decades": 1.9, "H's_rate_over_D's": 1.3}, "250 °C": {"prefactor_THz": 0.07, "log10_of_the_rate_per_second": {"HSE06": 5.7, "DD-PBE0": 5.7, "HISS": 7.0}, "range_in_decades": 1.4, "H's_rate_over_D's": 1.2}, "400 °C": {"prefactor_THz": 0.071, "log10_of_the_rate_per_second": {"HSE06": 6.9, "DD-PBE0": 6.8, "HISS": 7.9}, "range_in_decades": 1.1, "H's_rate_over_D's": 1.1}}, "notes": ["At the saddle, in r²SCAN, the highest filled level lies over the conduction edge or within 0.3 eV of it, so in a larger cell the band may take its electrons."]}, {"hop": "H moves among the metals", "saddles_on_the_way": 1, "H_moves_Å": [2.87], "film's_change": {"furthest_move": "O by 1.04 Å", "move_over_0.5_Å": "2 O", "bonds_broken": "2 In–O", "bonds_made": "2 In–O"}, "saddle": {"its_unstable_mode_moves_most": "H", "hydrogen": [{"nearest_O_Å": 2.395, "its_metals": "In at 2.10 Å (5 O), In at 2.27 Å (5 O)", "Bader_charge_e": -0.43}], "atoms_within_3.5_Å_of_the_moving_H_xyz": "H 0.00 0.00 0.00; In -1.99 -0.33 -0.55; In 1.94 -0.81 -0.85; O 1.54 1.20 -1.39; O -0.88 -2.03 -1.03; O -1.79 -0.68 1.73; O 1.93 -1.40 1.23; In -0.12 -1.73 2.21; O -1.10 0.23 -2.60; Zn -0.09 2.03 -2.19; O -2.80 1.46 0.35; Zn -0.39 -1.54 -2.87; O -0.38 2.21 2.49", "imaginary_wavenumber_cm⁻¹": 255}, "end": {"hydrogen_is": "H on metal", "hydrogen": [{"nearest_O_Å": 2.327, "its_metals": "In at 1.84 Å (5 O), In at 2.25 Å (5 O)", "Bader_charge_e": -0.41}]}, "end_over_the_start_eV": {"HSE06": 0.23, "DD-PBE0": 0.23, "HISS": 0.09}, "barrier_eV": {"r²SCAN": 0.83, "HSE06": 0.75, "DD-PBE0": 0.75, "HISS": 0.69}, "barrier's_range_across_methods": {"eV": 0.14, "percent_of_their_mean": 19}, "zero-point_change_eV": -0.03, "rates": {"100 °C": {"prefactor_THz": 34.0, "log10_of_the_rate_per_second": {"HSE06": 3.4, "DD-PBE0": 3.4, "HISS": 4.2}, "range_in_decades": 0.9, "H's_rate_over_D's": 1.7}, "250 °C": {"prefactor_THz": 27.0, "log10_of_the_rate_per_second": {"HSE06": 6.2, "DD-PBE0": 6.2, "HISS": 6.8}, "range_in_decades": 0.6, "H's_rate_over_D's": 1.4}, "400 °C": {"prefactor_THz": 25.0, "log10_of_the_rate_per_second": {"HSE06": 7.8, "DD-PBE0": 7.8, "HISS": 8.2}, "range_in_decades": 0.5, "H's_rate_over_D's": 1.3}}, "notes": ["At the saddle, in r²SCAN, the highest filled level lies over the conduction edge or within 0.3 eV of it, so in a larger cell the band may take its electrons.", "At the end, relaxing in HSE06 led to another structure, with a move of 0.5 Å, so that has no value."]}], "notes": ["At the start, relaxing in HSE06 led to another structure, with a move of 0.7 Å, so that has no value."]}], "note_on_the_runs": "A run of rough relaxations has up to four, with the time of all and the steps of the longest.", "run_times": ["rough r²SCAN relaxations of a search, in our DFT code, 22 runs (178 atoms): 77 to 564 s each on 8 vCPUs (AMD EPYC, Intel Xeon).", "rough r²SCAN bands, with their saddles and descents, in our DFT code, 60 runs (178 atoms): 133 to 2,170 s each on 8 vCPUs (AMD EPYC, Intel Xeon).", "r²SCAN saddle search and single point, in our DFT code, 6 runs (178 atoms): 234 to 1,523 s each on 8 vCPUs (AMD EPYC, Intel Xeon).", "single points in HSE06, DD-PBE0, HISS, with the search for lower states, in our DFT code, 10 runs (178 atoms): 742 to 5,128 s each on 16 vCPUs (AMD EPYC, Intel Xeon).", "HSE06 saddle search and single point, in our DFT code, 5 runs (178 atoms): 783 to 3,716 s each on 16 vCPUs (AMD EPYC, Intel Xeon).", "r²SCAN relaxation and single point, in our DFT code, 5 runs (178 atoms): 186 to 313 s each on 8 vCPUs (AMD EPYC).", "HSE06 relaxation and single point, in our DFT code, 5 runs (178 atoms): 436 to 2,874 s each on 16 vCPUs (AMD EPYC, Intel Xeon).", "the whole cell's rough r²SCAN force constants, by finite differences, in our DFT code, 5 runs (178 atoms): 227 to 310 s each on one H100.", "the whole cell's rough r²SCAN force constants, by finite differences, in our DFT code, 5 runs (178 atoms): 15,159 to 26,755 s each on 4 vCPUs (AMD EPYC, Intel Xeon).", "the whole cell's rough r²SCAN force constants, by finite differences, in our DFT code (178 atoms): 4,692 s on 16 vCPUs (AMD EPYC 9R45).", "single points in r²SCAN, HSE06, DD-PBE0, HISS, with the search for lower states, in our DFT code, 7 runs (178 atoms): 43 to 77 s each on one H100."]}